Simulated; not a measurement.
{"formula": "K2Na2Eu4Nb2O13", "space_group": "C2/c", "property": "effective masses", "method": {"name": "r²SCAN without spin–orbit coupling or phonons, as the bare bands' conductivity masses, averaged over each edge's carriers at 300 K", "program": "The DFT code and BoltzTraP2 26.3.1"}, "notes": ["A carrier's mass is the harmonic mean over directions.", "The distance to the next band is the least at one k-point, among the states within 0.1 eV of the edge.", "A density-of-states mass is that of one band with both spins which would hold as many carriers.", "Spin–orbit coupling on its heavy atoms can change the masses markedly.", "The moments are held in their order, which a real crystal may have lost at 300 K. Another order, even of nearly the same energy, can halve or double a heavy mass.", "Values are capped at 50 mₑ. A heavier mass is only rough, and the interpolation's noise can make it far too light.", "Coordinates of k are in the reciprocal axes of the conventional cell.", "The remaining notes are on the crystal's structure and ground state.", "r²SCAN puts Eu's filled 4f levels too high, which narrows the gap of a compound of divalent Eu or closes it, and its volume can be 5% too small. It also binds trivalent Eu too weakly, by about 0.6 eV for each Eu atom beyond its usual error, in our test against measurement.", "Beside the open 4f shell of trivalent Ce, Eu or Yb, the gap in r²SCAN usually opens at the 4f levels, and was 4 to 8 times too narrow in our tests on five oxides.", "r²SCAN can choose the wrong magnetic order, or give one to a crystal that really has none."], "caution": "Some of these results are doubtful; see the notes after them.", "structure": {"cell": {"a": 24.123, "b": 5.656, "c": 11.198, "beta": 116.62}, "sites": [["K", "8f", 0.2495, 0.0493, 0.1334], ["Na", "8f", 0.1584, 0.4648, 0.5234], ["Eu", "8f", 0.0627, 0.0414, 0.9486], ["Eu", "8f", 0.0627, 0.4663, 0.6744], ["Nb", "8f", 0.1513, 0.0318, 0.2824], ["O", "4e", 0, 0.7418, 0.25], ["O", "8f", 0.001, 0.2509, 0.4786], ["O", "8f", 0.1021, 0.23, 0.342], ["O", "8f", 0.1308, 0.1915, 0.6377], ["O", "8f", 0.1319, 0.2737, 0.1415], ["O", "8f", 0.1339, 0.2276, 0.8756], ["O", "8f", 0.2358, 0.0593, 0.3765]], "relaxed_in": "r²SCAN", "starting_structure": "a measured one from the Crystallography Open Database"}, "values": {"electron_mass_mₑ": "over 50", "electron_masses_by_direction_mₑ": {"along c": 35, "along b": "over 50", "normal to the bc plane": "over 50"}, "electron_density_of_states_mass_mₑ": 14, "effective_density_of_conduction_states_at_300_K_per_cm3": 1.4e+21, "conduction_bottom_at": "zone-boundary point k = (1, 0, 0)", "distance_to_the_next_conduction_band_of_its_spin_eV": 0.0, "distance_to_the_conduction_bottom_of_the_other_spin_eV": 3.34, "hole_mass_mₑ": 36, "hole_masses_by_direction_mₑ": {"along b": 19, "along c": 35, "normal to the bc plane": "over 50"}, "hole_density_of_states_mass_mₑ": 9.9, "effective_density_of_valence_states_at_300_K_per_cm3": 7.9e+20, "valence_top_at": "Γ", "distance_to_the_next_valence_band_of_its_spin_eV": 0.0, "distance_to_the_valence_top_of_the_other_spin_eV": 0.87}, "ground_state": {"method": "r²SCAN", "program": "dft", "energy_above_hull_meV_per_atom": 0, "magnetic_order": "ferromagnetic", "kind_of_order_is_decided_in_this_method": false}, "notes_on_the_results": {"notes": ["The conduction band comes within 0.02 eV of its bottom at Γ too.", "Electrons, whose edge lies at the zone-boundary point k = (1, 0, 0): 35.0 mₑ along c, 300 along b and 4600 normal to the bc plane, with a harmonic mean of 94. Their band comes within 0.02 eV of that edge at Γ, where the gap counts as direct. Their density-of-states mass, that of one band with both spins which would hold as many carriers as all their valleys do, is 14.4 mₑ. At the edge's own wavevector, the next band of its spin lies 0.03 eV higher. Among the states within 0.1 eV of the edge, that vertical distance falls to zero. The other spin's edge lies about 3.34 eV higher.", "Holes, whose edge lies at Γ: 18.9 mₑ along b, 35.4 along c and 410 normal to the bc plane, with a harmonic mean of 35.8. Their density-of-states mass, that of one band with both spins which would hold as many carriers as all their valleys do, is 9.94 mₑ. At the edge's own wavevector, the next band of its spin lies 0.03 eV lower. Among the states within 0.1 eV of the edge, that vertical distance falls to zero. The other spin's edge lies about 0.87 eV lower.", "HSE06 puts the valence top at zone-boundary point k = (1, 0, 0), so the holes' masses may differ from these.", "The gap of these bands, 0.42 eV, is well under HSE06's, 3.25, so their edges may be other states than the real ones, or have other shapes.", "A check of the slopes at some points suggests that the interpolation makes the electrons about 7% too light.", "The remaining notes are on the crystal's structure and ground state.", "Its Eu has a moment of about 6 μB, which marks it as trivalent, or nearly so. The real trivalent ion has no moment in its ground state, since its orbital moment, which is left out here, cancels its spin. r²SCAN also puts its one empty majority-spin 4f level at or just above the Fermi level, which closes any real gap or makes it far too narrow.", "The magnetic order is undecided, since the lowest states are too close to rank with confidence."], "on_the_method": {"known_error": "We have no test on magnets or on bands as narrow as its electrons' and holes', whose masses depend strongly on the functional, and whose real carriers often hop as small polarons."}}, "run_times": {"this_property": ["r²SCAN single point with band energies, 8 runs (46 atoms, 64 k-points, spin-polarised): from 52 s (bands at 1 k-point) to 5.0 min (bands at 160 k-points) on 16 vCPUs (AMD EPYC), summing to 25 min.", "BoltzTraP2, band interpolation and Boltzmann transport (46 atoms, 23 bands, 164 irreducible k-points): 10 s on 4 vCPUs (AMD EPYC).", "Together these used 6.8 vCPU-hours."]}}